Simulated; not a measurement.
{"series": "Core levels after adsorption of the compounds MF6 on bare W(110)", "what_changes": "the central atom M", "about": "These values are gathered from the members' own records, and the series may have further members that aren't given here. A pair of members is compared in the methods that have both. The methods disagree on it if two put it in opposite orders, each by more than any stated margin, and it's otherwise too close to tell if one is within that margin. Signs are counted likewise. A percentage is null where the mean size is within the margin. Agreement between methods doesn't show that they're right.", "quantities": [{"quantity": "shift of the named atom's line from the free molecule's, in eV", "methods_and_checks": ["Plane-wave PAW DFT in VASP 6.6.1, as the difference of total energies with and without a core hole, corrected on a surface for the hole's periodic images. Each functional takes the same structure, which r²SCAN+rVV10 in our DFT code relaxed, mostly from a learned potential's proposal. Each element's binding energies are tied to one measured line, so the functionals' agreement on their size shows little, and it's their changes between members that test them. The runs have a frozen core, and on our test molecules r²SCAN's 2p shifts of Al, Si, P and S were on average 6 to 7% larger than all-electron PySCF's, by up to 0.6 eV, and some metals' were off by as large a share or more. A small shift whose initial- and final-state parts nearly cancel can be off by a larger one. A member with unlike atoms of an element gives the sort that its note names. Unless the quantity names an element, that atom can be of another element from one member to the next, as the one that binds comes first. Outside metals each face has its own zero, its vacuum level, so a change of binding energy between faces includes that of their potentials, and spectra wouldn't show it as it stands. Members can differ in their site and coverage, and their own records have the known errors."], "members": [{"member": "MoF6", "note": "3d5/2 of Mo in MoF6, bonded to 6 F; counted from free MoF6's Mo bonded to 6 F; its own record has a doubt; its sort is unchecked against measurements", "r²SCAN": -9.12, "RPBE": -8.58, "PBEsol": -8.28}, {"member": "WF6", "note": "4f7/2 of W in WF6, bonded to 6 F; counted from free WF6's W bonded to 6 F; its sort is unchecked against measurements", "r²SCAN": -6.82, "RPBE": -6.53, "PBEsol": -6.33}], "agreement": {"margin": 0.1, "all methods": {"on_each_member's_sign": {"agree": 2, "disagree": 0}, "on_each_pair's_order": {"agree": 1, "disagree": 0}}, "RPBE against r²SCAN": {"on_each_member's_sign": {"agree": 2, "disagree": 0}, "on_each_pair's_order": {"agree": 1, "disagree": 0}, "mean_difference": 0.415, "mean_absolute_difference_as_percent_of_the_mean_size": 5.2, "mean_absolute_difference_in_changes_between_members_as_percent_of_their_mean_size": 10.9}, "PBEsol against r²SCAN": {"on_each_member's_sign": {"agree": 2, "disagree": 0}, "on_each_pair's_order": {"agree": 1, "disagree": 0}, "mean_difference": 0.665, "mean_absolute_difference_as_percent_of_the_mean_size": 8.3, "mean_absolute_difference_in_changes_between_members_as_percent_of_their_mean_size": 15.2}}}, {"quantity": "F 1s binding energy from the Fermi level, in eV", "methods_and_checks": ["Plane-wave PAW DFT in VASP 6.6.1, as the difference of total energies with and without a core hole, corrected on a surface for the hole's periodic images. Each functional takes the same structure, which r²SCAN+rVV10 in our DFT code relaxed, mostly from a learned potential's proposal. Each element's binding energies are tied to one measured line, so the functionals' agreement on their size shows little, and it's their changes between members that test them. The runs have a frozen core, and on our test molecules r²SCAN's 2p shifts of Al, Si, P and S were on average 6 to 7% larger than all-electron PySCF's, by up to 0.6 eV, and some metals' were off by as large a share or more. A small shift whose initial- and final-state parts nearly cancel can be off by a larger one. A member with unlike atoms of an element gives the sort that its note names. Unless the quantity names an element, that atom can be of another element from one member to the next, as the one that binds comes first. Outside metals each face has its own zero, its vacuum level, so a change of binding energy between faces includes that of their potentials, and spectra wouldn't show it as it stands. Members can differ in their site and coverage, and their own records have the known errors."], "members": [{"member": "MoF6", "note": "1s of F in MoF6, bonded to Mo, and to 2 W of the surface; its own record has a doubt; its sort is unchecked against measurements", "r²SCAN": 684.81, "RPBE": 684.8, "PBEsol": 684.98}, {"member": "WF6", "note": "1s of F in WF6, bonded to W, and to W of the surface; its sort is unchecked against measurements", "r²SCAN": 684.86, "RPBE": 684.86, "PBEsol": 684.97}], "agreement": {"margin": 0.1, "all methods": {"on_each_member's_sign": {"agree": 2, "disagree": 0}, "on_each_pair's_order": {"agree": 0, "disagree": 0, "too_close_to_tell": 1}}, "RPBE against r²SCAN": {"on_each_member's_sign": {"agree": 2, "disagree": 0}, "on_each_pair's_order": {"agree": 0, "disagree": 0, "too_close_to_tell": 1}, "mean_difference": -0.005, "mean_absolute_difference_as_percent_of_the_mean_size": 0.0, "mean_absolute_difference_in_changes_between_members_as_percent_of_their_mean_size": null}, "PBEsol against r²SCAN": {"on_each_member's_sign": {"agree": 2, "disagree": 0}, "on_each_pair's_order": {"agree": 0, "disagree": 0, "too_close_to_tell": 1}, "mean_difference": 0.14, "mean_absolute_difference_as_percent_of_the_mean_size": 0.0, "mean_absolute_difference_in_changes_between_members_as_percent_of_their_mean_size": null}}}, {"quantity": "shift from the substrate's own line, of a surface atom that the species has changed, in eV", "methods_and_checks": ["Plane-wave PAW DFT in VASP 6.6.1, as the difference of total energies with and without a core hole, corrected on a surface for the hole's periodic images. Each functional takes the same structure, which r²SCAN+rVV10 in our DFT code relaxed, mostly from a learned potential's proposal. Each element's binding energies are tied to one measured line, so the functionals' agreement on their size shows little, and it's their changes between members that test them. The runs have a frozen core, and on our test molecules r²SCAN's 2p shifts of Al, Si, P and S were on average 6 to 7% larger than all-electron PySCF's, by up to 0.6 eV, and some metals' were off by as large a share or more. A small shift whose initial- and final-state parts nearly cancel can be off by a larger one. A member with unlike atoms of an element gives the sort that its note names. Unless the quantity names an element, that atom can be of another element from one member to the next, as the one that binds comes first. Outside metals each face has its own zero, its vacuum level, so a change of binding energy between faces includes that of their potentials, and spectra wouldn't show it as it stands. Members can differ in their site and coverage, and their own records have the known errors."], "members": [{"member": "MoF6", "note": "4f7/2 of surface W bonded to 10 W, and to F of the species; its own record has a doubt; its sort is unchecked against measurements", "r²SCAN": 0.05, "RPBE": 0.04, "PBEsol": 0.06}, {"member": "WF6", "note": "4f7/2 of surface W bonded to 10 W, and to F of the species; its sort is unchecked against measurements", "r²SCAN": 0.12, "RPBE": 0.11, "PBEsol": 0.13}], "agreement": {"margin": 0.1, "all methods": {"on_each_member's_sign": {"agree": 1, "disagree": 0, "too_close_to_tell": 1}, "on_each_pair's_order": {"agree": 0, "disagree": 0, "too_close_to_tell": 1}}, "RPBE against r²SCAN": {"on_each_member's_sign": {"agree": 1, "disagree": 0, "too_close_to_tell": 1}, "on_each_pair's_order": {"agree": 0, "disagree": 0, "too_close_to_tell": 1}, "mean_difference": -0.01, "mean_absolute_difference_as_percent_of_the_mean_size": null, "mean_absolute_difference_in_changes_between_members_as_percent_of_their_mean_size": null}, "PBEsol against r²SCAN": {"on_each_member's_sign": {"agree": 1, "disagree": 0, "too_close_to_tell": 1}, "on_each_pair's_order": {"agree": 0, "disagree": 0, "too_close_to_tell": 1}, "mean_difference": 0.01, "mean_absolute_difference_as_percent_of_the_mean_size": null, "mean_absolute_difference_in_changes_between_members_as_percent_of_their_mean_size": null}}}]}